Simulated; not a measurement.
{"formula": "Ti2Ni2SnSb", "space_group": "I-42d", "property": "optical response and colour of a metal", "method": {"name": "r²SCAN", "program": "dft", "known_error": "In our tests on 21 metals, its reflectance near 633 nm missed the measured one by 4 percentage points in the median, but by 19 to 28 in copper, TiN and AuAl₂, and in an earlier test by 38 in VN."}, "notes": ["The spectrum is that of independent particles, without local fields or spin–orbit coupling. The free electrons' damping isn't calculated, but taken as 0.1 eV. The transitions between bands are smeared by 0.1 eV, and their lifetimes, which would smooth peaks and dips, are left out.", "A reflectance is a flat surface's at normal incidence, and the colour is that of its mirror reflection in daylight. They and ε are means over polarisations. The film is free-standing and has that mean ε, and the sunlight is AM1.5G. The sphere is far smaller than the wavelength, and a value for a range is a mean over photon energy.", "The lowest plasmon is taken as the first energy at which ε₁ rises through zero with an ε₂ under 2, or under 5 if that zero is sharp. The strongest peak of energy loss can lie far higher. Over 8 eV ε₁ often grazes zero, so the plasmon can be many eV wide, and another zero could have counted. Its energy hasn't been tested against measurement."], "values": {"unscreened_plasma_energy_of_free_electrons_eV": 2.8, "least_unscreened_plasma_energy_over_polarisations_eV": 2.71, "polarisation_of_plasmon_and_onset": "none, as they are those of the mean ε", "lowest_plasmon_eV": 16.25, "interband_onset_eV": null, "reflectance_percent": {"450 nm": 52, "550 nm": 51, "633 nm": 50, "650 nm": 50}, "permittivity_at_633_nm": {"ε1": 20, "ε2": 21}, "interband_ε2": {"0.5 eV": 3.2, "0.75 eV": 3.1, "1 eV": 2.2, "1.25 eV": 2.3, "1.5 eV": 12, "2 eV": 21, "3 eV": 15, "5 eV": 7.6}, "colour_CIELAB": {"L*": 76, "a*": 1, "b*": 0, "C*": 1}, "sunlight_absorbed_by_an_opaque_piece_percent": 55, "daylight_through_a_10_nm_film_percent": 19, "width_of_hyperbolic_range_eV": 0.0, "absorption_of_a_small_sphere_in_water_um2_per_um3": {"400 to 700 nm": 9.5, "700 to 1350 nm": 1.5}, "mean_interband_ε2_from_800_to_2500_nm": 3.8}, "structure": {"cell": {"a": 5.903, "c": 11.816}, "sites": [["Ti", "8c", 0, 0, 0.2479], ["Ni", "8d", 0.2546, 0.25, 0.125], ["Sn", "4a", 0, 0, 0], ["Sb", "4b", 0, 0, 0.5]], "relaxed_in": "r²SCAN", "starting_structure": "a guess, made by putting other elements into another crystal's structure, and relaxing or resizing it with learned potentials"}, "ground_state": {"method": "r²SCAN", "program": "dft", "energy_above_hull_meV_per_atom": 10, "magnetic_order": "none"}, "notes_on_the_results": {"notes": ["The free electrons' plasma energy is 2.80 eV (2.8 across c and 2.7 along c). The mean ε₁ first rises through zero at 0.64 eV, but with an ε₂ of 6.7 that is too damped to count as a plasmon. The lowest zero that is sharp, or has little loss, is the plasmon at 16.25 eV.", "Up to 8 eV, the mean ε₂ of the transitions between bands has local peaks of 23 at 2.2 eV, 21 at 4.0 eV and 9.6 at 5.8 eV. It is already over 1 at 0.3 eV, the lowest energy that is looked at, so no onset is given. A clear window, in which it stays under 1 just above the plasmon, is looked for only where the plasmon lies under 5 eV.", "Between 0.5 and 5 eV, a small sphere of it in water absorbs with its most prominent peak at 0.60 eV, where its cross-section for each volume is 8.6 μm² per μm³ and ε is −2.5 + 7.2i for the polarisation that absorbs most. By 5 eV that cross-section has risen further, to 69. The sphere's plasmon needs ε₁ near −3.5 and a small ε₂.", "From 5.60 eV to 5.71 eV, ε₁ is negative for one polarisation and positive for another. But to count as hyperbolic it has to be larger in size than ε₂ in both, and no such range is 0.05 eV wide. Within that stretch it comes nearest at 5.67 eV, where ε is −0.30 + 9.1i across c and 0.35 + 9.5i along c."]}, "run_times": {"this_property": ["r²SCAN single point with independent-particle optics (12 atoms, 288 k-points, 144-point k-mesh for the optics, 194 bands, k·p interpolation between the k-points): 2.5 min on 4 vCPUs (AMD EPYC)."]}}